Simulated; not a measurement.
{"formula": "CuNiF4", "space_group": "Cmmm", "property": "magnetic ground state among collinear orders", "method": {"name": "r²SCAN+U (U = 3 eV on Cu and 2.4 eV on Ni)", "program": "dft", "known_error": "On oxides and halides with a U in our tests, it told rightly whether a magnet has a net moment or is an antiferromagnet in 158 of 184, missed measured ordered moments by 0.3 μB on average, and gave an order to 10 of 11 that really have none. Its competing phases and elements may have used any of our builds. Put on one zero, their energies agreed within 0.13 meV per atom in nine of ten, but about one magnetic run in fifty ended in another state."}, "notes": ["The moments are spins alone, and a site's is that within a sphere whose radius is about 0.4 of its atom's shortest bond.", "In our tests on five chlorides and bromides, the gap in r²SCAN with a U was up to 1.5 eV too narrow. We have tested no fluoride, whose gap may be several eV too narrow.", "Where Cu is beyond divalent, the gap and the moments can be false: r²SCAN with a U gave both to LaCuO₃, whose films are paramagnetic metals (Wang et al., arXiv:2504.07369, 2025)."], "caution": "Some of these results are doubtful; see the notes after them.", "values": {"magnetic_order": "ferrimagnetic", "kind_of_order_is_decided_in_this_method": true, "net_moment_μB_per_formula_unit": 1.0, "magnetisation_T": 0.17, "site_moments_μB": {"Cu": -0.82, "Ni": 1.74}, "list_of_orders": [{"order": "the ground state's order (spins opposed in none of the Cu–Cu pairs at 3.18 Å, all of the Cu–Ni pairs at 3.56 Å, all at 3.66 Å and none of the Cu–Cu pairs at 4.59 Å)", "energy_meV_per_magnetic_atom": -18.2}, {"order": "spins opposed in none of the Cu–Cu pairs at 3.18 Å, all of the Cu–Ni pairs at 3.56 Å, none at 3.66 Å and all of the Cu–Cu pairs at 4.59 Å", "energy_meV_per_magnetic_atom": -13.6}, {"order": "spins opposed in half of the Cu–Cu pairs at 3.18 Å, half of the Cu–Ni pairs at 3.56 Å, 3/4 at 3.66 Å and half of the Cu–Cu pairs at 4.59 Å", "energy_meV_per_magnetic_atom": -11.8}, {"order": "spins opposed in all of the Cu–Cu pairs at 3.18 Å, half of the Cu–Ni pairs at 3.56 Å, half at 3.66 Å and half of the Cu–Cu pairs at 4.59 Å", "energy_meV_per_magnetic_atom": -11.5}, {"order": "parallel spins", "energy_meV_per_magnetic_atom": 0}]}, "structure": {"cell": {"a": 6.387, "b": 6.599, "c": 3.166}, "sites": [["Cu", "2a", 0, 0, 0], ["Ni", "2c", 0.5, 0, 0.5], ["F", "4g", 0.2984, 0, 0], ["F", "4j", 0, 0.2027, 0.5]], "relaxed_in": "r²SCAN+U (U = 3 eV on Cu and 2.4 eV on Ni)", "starting_structure": "a calculated one from the Open Quantum Materials Database"}, "ground_state": {"method": "r²SCAN+U", "program": "dft", "energy_above_hull_meV_per_atom": 18}, "notes_on_the_results": {"notes": ["By their coarse meshes of k-points, the list's energies can be several meV off.", "The crystal's relaxation began in space group P2/m with 6 atoms in the primitive cell, and ended within 0.03 Å of the higher symmetry of space group Cmmm.", "Another structure of this formula, one built by analogy with a form of LiCoF₄, in space group P2_1/c, lies 17 meV per atom below the crystal.", "Spins are parallel out to 3.17 Å, and opposed in all of the Cu–Ni pairs at 3.56 Å and in all at 3.66 Å.", "This is the lowest state found from 11 collinear starts. The list's distances and energies, per Cu or Ni atom, are from rougher runs with fewer k-points, on the structure relaxed from parallel spins. With the two compared states relaxed and with the full k-points, this state lies 18.5 meV per Cu or Ni atom below parallel spins. The list leaves out further states, from −10.7 up.", "The electrons with a U may settle in several states, and this is the lowest that a search found in this cell."]}}